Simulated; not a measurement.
{"formula": "Bi2O2(C4O4)", "space_group": "C2/m", "property": "phonon spectrum", "method": {"name": "harmonic phonons by finite displacements in r²SCAN+rVV10", "program": "The DFT code for the forces and phonopy 4.13 for the interpolation, with our own scripts for the force constants and sums", "known_error": "In our tests of r²SCAN on insulators without moments, the highest optical frequency at Γ, without any longitudinal shift, was typically 1.3% from the measured one (91 crystals) and the entropy at 298 K 1.2% (62), with nine in ten within about 6 and 4%, but one soft polar mode was 30% too low."}, "notes": ["The force constants are from frozen waves at 6 distinct wavevectors, on a superlattice that is at least 8 Å across.", "The LO–TO splitting is from Born charges and ε∞ found by perturbation theory with r²SCAN.", "The sums over the modes are given whether or not the crystal survives to each temperature, and leave out anharmonicity and thermal expansion.", "An instability between the calculated wavevectors could be missed, as could a weak one to a uniform strain.", "The Debye temperature is that of a Debye spectrum with the same mean frequency, and can lie far from the usual one, which rests on the sound waves.", "The dispersion's lines are in the reciprocal axes of the conventional cell, and run from Γ up to the wave that doubles the primitive cell. A point with * is interpolated, which is least sure for the lowest branches, and can make a real mode imaginary. At ζ = 0 the longitudinal modes have their shift for that direction. On a superlattice under 10 Å across, a low mode with * can be off by half or more, as one was in our test of HfVGe. Here the interpolation may well make the lowest modes too soft.", "Wavevectors q are in the reciprocal axes of the conventional cell.", "The vibrations are calculated without spin–orbit coupling, which can shift them with such heavy atoms.", "The remaining notes are on the crystal's structure and ground state.", "Without spin–orbit coupling, a wide gap in r²SCAN+rVV10 of an oxide of Bi is typically within about 10% of the measured edge of absorption."], "caution": "Some of these results are doubtful; see the notes after them.", "values": {"has_imaginary_modes": false, "highest_frequency_cm-1": 1818, "optical_frequencies_at_gamma_cm-1": [51, 84, 90, 91, 119, 124, 131, 132, 148, 167, 213, 233, 237, 258, 339, 378, 400, 542, 554, 562, 627, 645, 657, 755, 788, 851, 1085, 1118, 1120, 1504, 1507, 1602, 1812], "frequencies_at_zone_boundary_cm-1": {"q = (1/2, 1/2, 0)": [27, 45, 63, 77, 81, 88, 94, 108, 119, 130, 156, 176, 205, 233, 241, 252, 258, 343, 375, 400, 542, 562, 562, 627, 645, 669, 746, 788, 850, 1088, 1114, 1117, 1503, 1598, 1617, 1810], "q = (1, 0, 1/2)": [33, 68, 78, 84, 93, 100, 107, 119, 139, 150, 162, 175, 190, 203, 224, 260, 339, 377, 410, 422, 429, 600, 615, 630, 639, 658, 754, 786, 851, 1085, 1117, 1122, 1493, 1535, 1607, 1817], "q = (1, 0, 0)": [38, 45, 49, 59, 83, 83, 94, 114, 122, 143, 153, 168, 180, 189, 230, 242, 258, 375, 382, 404, 542, 552, 562, 626, 645, 651, 750, 788, 850, 1088, 1118, 1123, 1524, 1558, 1593, 1813], "q = (0, 0, 1/2)": [63, 64, 67, 83, 86, 98, 123, 138, 149, 157, 167, 179, 179, 183, 235, 244, 346, 382, 403, 423, 429, 600, 610, 630, 641, 654, 750, 786, 850, 1088, 1117, 1123, 1490, 1561, 1608, 1814], "q = (1/2, 1/2, 1/2)": [67, 70, 82, 90, 95, 104, 120, 125, 144, 160, 182, 192, 196, 210, 224, 265, 346, 372, 390, 424, 428, 599, 608, 630, 639, 670, 743, 786, 850, 1087, 1115, 1116, 1520, 1528, 1628, 1813]}, "dispersion_cm-1": {"(ζ, 0, 0)": {"ζ = 0": [0, 0, 0, 51, 84, 90, 91, 124, 131, 132, 139, 148, 167, 213, 237, 237, 258, 339, 378, 414, 542, 562, 584, 627, 645, 657, 755, 788, 851, 1085, 1118, 1122, 1507, 1564, 1602, 1812], "ζ = 1/2*": [29, 36, 40, 68, 77, 81, 87, 118, 123, 126, 157, 167, 173, 206, 235, 240, 259, 350, 379, 408, 540, 561, 571, 627, 644, 645, 762, 788, 851, 1089, 1117, 1122, 1515, 1559, 1597, 1814], "ζ = 1": [38, 45, 49, 59, 83, 83, 94, 114, 122, 143, 153, 168, 180, 189, 230, 242, 258, 375, 382, 404, 542, 552, 562, 626, 645, 651, 750, 788, 850, 1088, 1118, 1123, 1524, 1558, 1593, 1813]}, "(0, ζ, 0)": {"ζ = 0": [0, 0, 0, 51, 84, 90, 91, 119, 124, 131, 138, 167, 191, 213, 233, 258, 309, 339, 384, 400, 542, 554, 562, 627, 645, 657, 755, 788, 851, 1088, 1118, 1120, 1504, 1602, 1626, 1812], "ζ = 1/2*": [21, 45, 70, 70, 83, 90, 96, 113, 122, 145, 155, 173, 200, 219, 240, 256, 264, 352, 382, 394, 544, 556, 563, 627, 645, 674, 736, 788, 850, 1086, 1116, 1117, 1514, 1599, 1616, 1810], "ζ = 1": [38, 45, 49, 59, 83, 83, 94, 114, 122, 143, 153, 168, 180, 189, 230, 242, 258, 375, 382, 404, 542, 552, 562, 626, 645, 651, 750, 788, 850, 1088, 1118, 1123, 1524, 1558, 1593, 1813]}, "(0, 0, ζ)": {"ζ = 0": [0, 0, 0, 51, 84, 91, 93, 124, 125, 131, 132, 148, 167, 213, 233, 237, 339, 378, 400, 486, 542, 554, 562, 627, 645, 657, 755, 788, 851, 1085, 1118, 1122, 1507, 1553, 1602, 1812], "ζ = 1/4*": [32, 36, 70, 73, 85, 103, 117, 123, 138, 146, 146, 151, 174, 203, 236, 240, 341, 380, 400, 455, 480, 569, 604, 629, 643, 655, 753, 787, 851, 1086, 1117, 1123, 1499, 1557, 1604, 1813], "ζ = 1/2": [63, 64, 67, 83, 86, 98, 123, 138, 149, 157, 167, 179, 179, 183, 235, 244, 346, 382, 403, 423, 429, 600, 610, 630, 641, 654, 750, 786, 850, 1088, 1117, 1123, 1490, 1561, 1608, 1814]}}, "density_of_states": {"bin_width_cm-1": 100, "percent_of_modes": [16, 20, 9, 8, 5, 5, 10, 6, 3, 0, 3, 6, 0, 0, 0, 5, 3, 0, 3]}, "mean_frequency_cm-1": 540, "mean_frequency_by_element_cm-1": {"Bi": 108, "C": 904, "O": 440}, "debye_temperature_of_the_mean_frequency_K": 1035, "widest_gap_cm-1": 367, "branch_groups": [{"branches": 24, "range_cm-1": [0, 631], "kinetic_energy_percent": {"O": 61, "Bi": 25, "C": 14}}, {"branches": 2, "range_cm-1": [639, 679], "kinetic_energy_percent": {"C": 57, "O": 43}}, {"branches": 1, "range_cm-1": [734, 763], "kinetic_energy_percent": {"O": 77, "C": 23}}, {"branches": 1, "range_cm-1": [786, 788], "kinetic_energy_percent": {"C": 96}}, {"branches": 1, "range_cm-1": [850, 851], "kinetic_energy_percent": {"C": 83, "O": 17}}, {"branches": 1, "range_cm-1": [1084, 1090], "kinetic_energy_percent": {"C": 67, "O": 33}}, {"branches": 2, "range_cm-1": [1114, 1123], "kinetic_energy_percent": {"C": 86, "O": 14}}, {"branches": 3, "range_cm-1": [1490, 1630], "kinetic_energy_percent": {"C": 73, "O": 27}}, {"branches": 1, "range_cm-1": [1809, 1818], "kinetic_energy_percent": {"C": 77, "O": 23}}], "zero_point_energy_meV_per_atom": 100.4, "vibrational_free_energy_meV_per_atom": {"50 K": 100, "100 K": 97, "200 K": 86, "298 K": 68, "600 K": -17, "1000 K": -180}, "vibrational_entropy_J_per_K_mol_atoms": {"50 K": 2.7, "100 K": 7.2, "200 K": 14.6, "298 K": 20.4, "600 K": 33.3, "1000 K": 44.5}, "isochoric_heat_capacity_J_per_K_mol_atoms": {"50 K": 4.5, "100 K": 8.5, "200 K": 13.1, "298 K": 16.0, "600 K": 20.7, "1000 K": 23.0}, "isochoric_specific_heat_at_298_K_J_per_g_K": 0.341, "mean_on_site_force_constant_N_per_m": {"Bi": 221, "C": 770, "O": 319}, "rms_displacement_along_one_axis_at_298_K_Å": null, "rms_displacement_along_one_axis_at_0_K_Å": null, "rms_displacement_by_axis_at_298_K_Å": null}, "structure": {"cell": {"a": 9.633, "b": 7.889, "c": 4.295, "beta": 95.43}, "sites": [["Bi", "4i", 0.1463, 0, 0.2928], ["C", "8j", 0.0569, 0.4071, 0.1263], ["O", "4i", 0.0743, 0, 0.766], ["O", "8j", 0.1317, 0.305, 0.2895]], "relaxed_in": "r²SCAN+rVV10", "starting_structure": "a calculated one from the Open Quantum Materials Database"}, "ground_state": {"method": "r²SCAN+rVV10", "program": "dft", "energy_above_hull_meV_per_atom": 274, "magnetic_order": "none"}, "notes_on_the_results": {"notes": ["No mode is imaginary at the wavevectors that were calculated. Between them the interpolation dips to 16i cm⁻¹ in a few modes, which is probably its own error. Calculated directly at q = (1/8, 1/8, 1/8), where it gave 14i, the lowest mode is 20 cm⁻¹.", "The optical frequencies at Γ are without the shift of the longitudinal modes, which takes none above the highest.", "The zone's boundary is listed only where a wave doubles the cell. The softest mode there has 84% of its kinetic energy on Bi and 15% on O.", "The displacements are unsettled and may be far off, and the sums at 50 to 200 K are less sure than the rest, since they rest on the longest waves, which the interpolation makes too soft."]}, "run_times": {"this_property": ["r²SCAN+rVV10 single point (12 atoms, 192 k-points): 21 s on 4 vCPUs (AMD EPYC).", "r²SCAN+rVV10 single point, 105 runs: from 8 s (12 atoms, 192 k-points) to 2.3 min (96 atoms, 20 k-points) on 16 vCPUs (AMD EPYC), summing to 59 min.", "r²SCAN DFPT permittivity and Born charges with their ground state (12 atoms, 120 k-points, further k-points of its own for the field's response): 14 s on 16 vCPUs (AMD EPYC).", "phonopy, phonon spectrum and thermal properties from given force constants (12 atoms): 4 s on 4 vCPUs (AMD EPYC).", "phonopy, phonon density of states from given force constants (12 atoms): 2 s on 4 vCPUs (AMD EPYC).", "phonopy, phonon dispersion from given force constants (12 atoms): 1 s on 4 vCPUs (AMD EPYC).", "Together these used 16 vCPU-hours."]}}